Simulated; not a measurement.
{"formula": "MoCrAs2", "space_group": "Pmc2_1", "property": "relaxed structure and formation energy", "method": {"name": "r²SCAN", "program": "dft", "known_error": "On magnetic metals in our tests, it missed measured formation enthalpies by 0.08 eV per atom and volumes by 2% on average. Its competing phases and elements may have used any of our builds. Put on one zero, their energies agreed within 0.13 meV per atom in nine of ten, but about one magnetic run in fifty ended in another state."}, "notes": ["A learned potential took the relaxation's first steps, and DFT finished it. No distortion of lower symmetry was looked for, except any that an order of spins or orbitals brings, so the crystal may be unstable against one.", "The hull is built from a list of measured and predicted phases of these elements, in the same method. Most of those were relaxed by a learned potential and then loosely by DFT, which in a few left the potential's cell as it was.", "In our tests the cohesive energies of 22 transition metals missed by 0.4 eV per atom on average, and a compound carries its elements' errors in proportion.", "The states at the Fermi level are averaged over about 0.1 eV.", "A label such as As1 counts that element's sites, in the structure's order.", "Our list of phases has no other structure of this formula, so none was compared.", "The relaxed crystal is itself among the listed phases, one from the Materials Project.", "r²SCAN puts the magnetic metals Cr, Fe and Co too low in energy beside many of their compounds, so one that has been made can seem unstable, most of all where that element is among its competing phases. In our tests, the formation energies of CoSb, Co₂P, Zr₂Co, HfCo₂, FeGe, FeSi and Cr₃Si lay about 0.1 to 0.2 eV per atom above measured ones, but those of Pt's alloys with Cr or Fe (CrPt₃, FePt, FePt₃ and Fe₃Pt) lay about as far below.", "r²SCAN can give a metal moments that are too large, or that the real one lacks, and can choose the wrong order."], "structure": {"cell": {"a": 3.455, "b": 6.369, "c": 5.921}, "sites": [["Mo", "2a", 0, 0.0485, 0], ["Cr", "2b", 0.5, 0.4427, 0.0091], ["As", "2a", 0, 0.3308, 0.3031], ["As", "2b", 0.5, 0.181, 0.7058]], "relaxed_in": "r²SCAN", "before_relaxation": {"source": "a calculated one from the Materials Project", "space_group": "Pmc2_1", "cell": {"a": 3.406, "b": 6.364, "c": 5.905}, "sites": [["Mo", "2a", 0, 0.0563, 0], ["Cr", "2b", 0.5, 0.4367, 0.01], ["As", "2a", 0, 0.3317, 0.3104], ["As", "2b", 0.5, 0.1876, 0.6986]]}}, "values": {"formation_energy_eV_per_atom": -0.266, "energy_above_hull_meV_per_atom": 90, "cohesive_energy_eV_per_atom": 3.98, "band_gap_eV": 0.0, "states_at_fermi_level_per_eV_per_atom": 0.29, "unenhanced_sommerfeld_coefficient_mJ_per_K2_per_mol_of_atoms": 0.68, "density_g_per_cm3": 7.59, "volume_Å3_per_atom": 16.28, "magnetic_order": "ferrimagnetic", "kind_of_order_is_decided_in_this_method": true, "net_moment_μB_per_formula_unit": 2.05, "dimensions_of_bonding": 3, "is_polar": true, "nearest_neighbours_Å": {"Cr–As": 2.45, "Mo–As": 2.54}, "neighbours": {"Mo": "6 As at 2.54 to 2.68 Å, 2 Mo at 3.02 Å and 2 Cr at 3.05 Å [MoAs₆ octahedron, angles 72 to 104°]", "Cr": "6 As at 2.45 to 2.66 Å, 2 Mo at 3.05 Å and 2 Cr at 3.05 Å [CrAs₆ octahedron, angles 73 to 108°]", "As1": "2 Mo at 2.54 and 2.68 Å and 4 Cr (2 at 2.55 and 2 at 2.56 Å)", "As2": "2 Cr at 2.45 and 2.66 Å and 4 Mo (2 at 2.57 and 2 at 2.59 Å)"}, "lowest_mixture_of_other_formulas": [{"formula": "CrAs", "space_group": "P6_3/mmc", "share_of_atoms": 0.5, "formation_energy_eV_per_atom": -0.404, "structure_is_from": "the Materials Project"}, {"formula": "Mo5As4", "space_group": "I4/m", "share_of_atoms": 0.321, "formation_energy_eV_per_atom": -0.315, "structure_is_from": "the Materials Project"}, {"formula": "Mo2As3", "space_group": "C2/m", "share_of_atoms": 0.179, "formation_energy_eV_per_atom": -0.299, "structure_is_from": "the Materials Project"}], "energy_above_that_mixture_meV_per_atom": 90}, "notes_on_the_results": {"notes": ["Through its 6 As, Mo shares faces with 2 Mo, edges with 2 Mo and 4 Cr, and corners with 4 Mo (Mo–As–Mo 126°) and 8 Cr. Through its 6 As, Cr shares faces with 2 Cr, edges with 4 Mo and 2 Cr, and corners with 8 Mo and 4 Cr (Cr–As–Cr 129°).", "The formation energy is relative to bcc Mo, antiferromagnetic bcc Cr and black As (not its usual form).", "It has no gap, as the valence and conduction bands overlap, by at least 0.45 eV."]}, "run_times": {"relaxation_and_ground_state": ["The learned potential PET-OMat, first guess at the structure, which DFT may not use (8 atoms): 9 s on 4 vCPUs (AMD EPYC).", "r²SCAN single point, 2 runs (8 atoms, spin-polarised): 24 s (72 k-points) and 2.7 min (250 k-points, light settings) on 4 vCPUs.", "r²SCAN relaxation, 5 runs (spin-polarised, 7 steps): from 78 s (8 atoms, 320 k-points) to 3.1 min (16 atoms, 144 k-points) on 4 vCPUs (Intel Xeon), summing to 12 min.", "r²SCAN relaxation (32 atoms, 80 k-points, spin-polarised, 7 steps): 7 s on one H100 GPU.", "r²SCAN single point, 22 runs: from 13 s (8 atoms, 250 k-points, light settings) to 5.8 min (32 atoms, 168 k-points, spin-polarised) on 4 vCPUs, summing to 24 min.", "r²SCAN single point (16 atoms, 336 k-points, spin-polarised): 29 s on 16 vCPUs (Intel Xeon 6975P-C).", "r²SCAN single point with band energies, 5 runs (8 atoms, 672 k-points, spin-polarised): from 57 s (bands at 34 k-points) to 2.7 min (bands at 462 k-points) on 4 vCPUs (Intel Xeon), summing to 9.0 min.", "Together these used 3.4 vCPU-hours and 7 s of an H100."]}}